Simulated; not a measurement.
{"formula": "LaScNi2", "space_group": "Amm2", "property": "orbital make-up of the electronic states", "method": {"name": "r²SCAN, with Löwdin's projections of the states", "program": "our DFT code", "known_error": "In our tests on 61 crystals, our DFT code and VASP agreed within 0.05 eV on a centre and 1 point on a share nine times in ten, but another choice of orbitals often changes a share by 10 to 60% of itself, and typically moves a centre by 0.1 eV, or by 0.3 for an early metal's d and 0.7 for a metal's p."}, "notes": ["Our DFT code projects the states on free atoms' orbitals, made orthogonal by Löwdin's method, and our own script averages over energy, so counts and shares are approximate.", "A shell's centre is the mean energy of the middle 80% of its filled states, over all its element's atoms, and its marks are the means around their 10% and 90% points. Its count includes its share of the bonds, so a formally empty shell has one too.", "Energies are from the Fermi level, and states are counted down to −12 eV, or −17 for La 5d and Sc 3d. A shell may have gaps between its marks, so its centre is a mean and needn't be a level. Weight in a distant band can pull a mark far out, and the centre too.", "Densities of states are of both spins, and are converged to about 5%, except beside narrow peaks and in dips. Those at the Fermi level are averaged over about 0.1 eV, so beside a steep edge they take in its tail.", "The rest of the states lies in shells that aren't named, such as most elements' outer s, or in no orbital, as between the atoms. Most metals' empty p shells aren't projected on, so their neighbours' counts and shares take in part of that weight.", "The d shells of La and Sc are wide enough to take in part of the neighbours' states, so their weight in the filled states and at the Fermi level can be too high.", "The f shell of La is empty in the free atom, so its count is mixed in from other states, and its weight in the filled states and at the Fermi level depends much on the projection."], "structure": {"cell": {"a": 4.309, "b": 3.598, "c": 9.987}, "sites": [["La", "2a", 0, 0, 0], ["Sc", "2b", 0.5, 0, 0.2762], ["Ni", "2a", 0, 0, 0.7261], ["Ni", "2b", 0.5, 0, 0.5821]], "relaxed_in": "r²SCAN", "starting_structure": "a calculated one from the Alexandria database"}, "values": {"filled_shells": {"La 5d": {"electrons_per_atom": 2.7, "centre_eV": -2.18, "lower_mark_eV": -3.8, "upper_mark_eV": -0.4}, "La 4f": {"electrons_per_atom": 0.2, "centre_eV": -1.54, "lower_mark_eV": -2.8, "upper_mark_eV": -0.2}, "Sc 3d": {"electrons_per_atom": 1.7, "centre_eV": -1.75, "lower_mark_eV": -3.4, "upper_mark_eV": -0.2}, "Ni 3d": {"electrons_per_atom": 8.9, "centre_eV": -1.88, "lower_mark_eV": -2.7, "upper_mark_eV": -1.1}}, "states_at_the_fermi_level_per_eV_per_atom": 0.68, "mean_states_per_eV_per_atom_in_ranges_from_the_fermi_level": {"−1.5 to 0 eV": 1.36, "−0.3 to 0 eV": 0.77, "0 to 0.3 eV": 0.64, "0 to 1.5 eV": 0.95}, "shares_at_the_fermi_level_percent": {"Sc 3d": 29, "La 5d": 25, "Ni 3d": 20, "La 4f": 4, "the rest": 23}, "states_at_the_fermi_level_per_eV_per_atom_of_its_element": {"La 5d": 0.67, "La 4f": 0.1, "Sc 3d": 0.79, "Ni 3d": 0.27}}, "ground_state": {"method": "r²SCAN", "program": "our DFT code", "energy_above_hull_meV_per_atom": 80, "magnetic_order": "none"}, "notes_on_the_results": {"notes": ["Within 1.5 eV of the Fermi level the density of states, per eV and atom and averaged over about 0.1 eV, is highest (3.63) at −1.30 eV. It stays above half of that from −2.63 to −1.12 eV, which reaches beyond those 1.5 eV. Within 1.5 eV of the Fermi level it is lowest (0.30) at −0.75 eV."]}, "run_times": {"this_property": ["Our DFT code, r²SCAN single point with density of states (4 atoms, 968 k-points, 5,415-point k-mesh for the density of states): 29 s on 16 vCPUs (AMD EPYC)."]}}